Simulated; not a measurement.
{"formula": "SrF4", "space_group": "C2/m", "property": "electric field gradients and quadrupole couplings", "method": {"name": "r²SCAN", "program": "dft", "known_error": "In our tests on 74 crystals, 83 quadrupole couplings of various elements lay typically 10% from the measured ones, and within 25% four times in five, though small ones can be far off."}, "notes": ["The gradients are for atoms at rest. Vzz is the tensor's principal value of largest size. A coupling is the size of eQVzz/h, for the isotope's tabulated quadrupole moment Q (Stone, IAEA, INDC(NDS)-0833, 2021). A site's number counts its element's sites in the structure's order.", "The remaining notes are on the crystal's structure and ground state.", "The gap of a halide in r²SCAN is typically 25 to 35% too narrow, by our tests."], "values": {"sites": {"Sr": {"Vzz_1e21_V_per_m2": 12.0, "asymmetry": 0.09, "Vzz_axis": "at 72° to its shortest bond (to F)", "isotope": "87Sr", "quadrupole_coupling_size_MHz": 88.7, "highest_NQR_line_MHz": 14.8}, "F1": {"Vzz_1e21_V_per_m2": 6.76, "asymmetry": 0.17}, "F2": {"Vzz_1e21_V_per_m2": 52.7, "asymmetry": 0.0}}}, "structure": {"cell": {"a": 7.038, "b": 4.04, "c": 5.412, "beta": 116.79}, "sites": [["Sr", "2a", 0, 0, 0], ["F", "4i", 0.2731, 0, 0.8331], ["F", "4i", 0.4336, 0, 0.5798]], "relaxed_in": "r²SCAN", "starting_structure": "a calculated one from the Open Quantum Materials Database"}, "ground_state": {"method": "r²SCAN", "program": "dft", "energy_above_hull_meV_per_atom": 78, "magnetic_order": "none"}, "notes_on_the_results": {"notes": ["The remaining notes are on the crystal's structure and ground state.", "The crystal's relaxation began in space group P-1 with 10 atoms in the primitive cell, and ended within 0.03 Å of the higher symmetry of space group C2/m."]}, "run_times": {"this_property": ["r²SCAN single point with electric field gradients (5 atoms, 567 k-points): 7 s on 4 vCPUs (AMD EPYC)."]}}